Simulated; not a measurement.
{"formula": "Ca7In3N2", "space_group": "Cmmm", "property": "relaxed structure and formation energy", "method": {"name": "r²SCAN", "program": "dft", "known_error": "On alloys and other crystals with few anions or none in our tests, it missed measured formation enthalpies by 0.05 eV per atom and volumes by 1.5% on average. Its competing phases and elements may have used any of our builds. Put on one zero, their energies agreed within 0.13 meV per atom in nine of ten, but about one magnetic run in fifty ended in another state."}, "notes": ["A learned potential took the relaxation's first steps, and DFT finished it. No distortion of lower symmetry was looked for, except any that an order of spins or orbitals brings, so the crystal may be unstable against one.", "The hull is built from a list of measured and predicted phases of these elements, in the same method. Most of those were relaxed by a learned potential and then loosely by DFT, which in a few left the potential's cell as it was.", "The states at the Fermi level are averaged over about 0.1 eV.", "A label such as Ca1 counts that element's sites, in the structure's order.", "The formation energy is relative to fcc Ca, tetragonal In and N₂ molecules.", "Our list of phases has no other structure of this formula, so none was compared."], "values": {"formation_energy_eV_per_atom": -0.791, "energy_above_hull_meV_per_atom": 19, "cohesive_energy_eV_per_atom": 3.4, "band_gap_eV": 0.0, "states_at_fermi_level_per_eV_per_atom": 0.46, "unenhanced_sommerfeld_coefficient_mJ_per_K2_per_mol_of_atoms": 1.08, "density_g_per_cm3": 3.68, "volume_Å3_per_atom": 24.58, "magnetic_order": "none", "dimensions_of_bonding": 3, "is_polar": false, "nearest_neighbours_Å": {"Ca–N": 2.32, "In–In": 3.13, "Ca–In": 3.35}, "neighbours": {"Ca1, Ca3 and Ca4": "2 N at 2.44 to 2.53 Å (176 to 180° apart), 4 In at 3.46 to 3.67 Å and 8 Ca at 3.40 to 3.49 Å", "Ca2": "1 N at 2.32 Å, 6 In (2 at 3.35 and 4 at 3.47 Å) and 4 Ca (2 at 3.40 and 2 at 3.42 Å)", "In1": "12 Ca (4 at 3.46, 4 at 3.47 and 4 at 3.49 Å) [cuboctahedron]", "In2": "2 In at 3.13 Å and 10 Ca at 3.35 to 3.67 Å [cuboctahedron]", "N": "6 Ca at 2.32 to 2.53 Å [NCa₆ octahedron]"}, "lowest_mixture_of_other_formulas": [{"formula": "Ca4In2N", "space_group": "I4_1/amd", "share_of_atoms": 0.875, "formation_energy_eV_per_atom": -0.797, "structure_is_from": "the Materials Project"}, {"formula": "Ca2N", "space_group": "R-3m", "share_of_atoms": 0.125, "formation_energy_eV_per_atom": -0.897, "structure_is_from": "the Materials Project"}], "energy_above_that_mixture_meV_per_atom": 19}, "structure": {"cell": {"a": 4.895, "b": 24.673, "c": 4.884}, "sites": [["Ca", "2a", 0, 0, 0], ["Ca", "4i", 0, 0.1964, 0], ["Ca", "4i", 0, 0.3991, 0], ["Ca", "4j", 0, 0.0996, 0.5], ["In", "2c", 0.5, 0, 0.5], ["In", "4j", 0, 0.2895, 0.5], ["N", "4i", 0, 0.1026, 0]], "relaxed_in": "r²SCAN", "before_relaxation": {"source": "a calculated one, made by putting other elements into a structure from the Materials Project or the Crystallography Open Database and relaxing it with the learned potential PET-OMat", "space_group": "Cmmm", "cell": {"a": 4.96, "b": 24.718, "c": 4.911}, "sites": [["Ca", "2a", 0, 0, 0], ["Ca", "4i", 0, 0.1967, 0], ["Ca", "4i", 0, 0.3997, 0], ["Ca", "4j", 0, 0.1, 0.5], ["In", "2c", 0.5, 0, 0.5], ["In", "4j", 0, 0.291, 0.5], ["N", "4i", 0, 0.1022, 0]]}}, "notes_on_the_results": {"notes": ["The relaxed crystal is itself among the listed phases, one built by analogy with a form of Ca₇Tl₃N₂.", "No lower state came from starting with parallel or opposed spins. The first, coarse run had moments, which died in the relaxation."]}, "run_times": {"relaxation_and_ground_state": ["The learned potential PET-MAD, first guess at the structure, which DFT may not use (12 atoms): 11 s on 4 vCPUs (AMD EPYC).", "r²SCAN single point, 7 runs (12 atoms): from 11 s (100 k-points, light settings) to 31 s (100 k-points, spin-polarised, light settings) on 4 vCPUs (AMD EPYC), summing to 2.3 min.", "r²SCAN single point, 4 runs (24 atoms, spin-polarised, light settings): from 9 s to 17 s (both of those: 50 k-points) on 16 vCPUs (AMD EPYC), summing to 55 s.", "r²SCAN relaxation, 3 runs (12 atoms): from 10 s (280 k-points, 6 steps) to 52 s (160 k-points, spin-polarised, 8 steps) on 16 vCPUs (AMD EPYC), summing to 1.8 min.", "r²SCAN single point with band energies (12 atoms, 144 k-points, bands at 150 k-points): 11 s on 16 vCPUs (AMD EPYC).", "Together these used 57 vCPU-minutes."]}}